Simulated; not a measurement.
{"formula": "(NH4)2Mg(SO4)2·6H2O", "space_group": "P2_1/c", "property": "refractive index and optical absorption", "method": {"name": "r²SCAN+rVV10 by independent particles, moved to HSE06's gap, without excitons, local fields, phonons or spin–orbit coupling", "program": "dft", "known_error": "In our tests on three crystals of molecules or rare-gas atoms the refractive index was 6 to 9% too high, partly because their relaxed cells are denser than the measured ones."}, "notes": ["The onsets rest on HSE06's gap, which is too narrow in such crystals, and leave out excitons, which lower a real edge and so take back much of that error, or reverse it. In our two tests, that gap lay 0.3 and 0.4 eV above the measured edge of absorption.", "The remaining notes are on the crystal's structure and ground state.", "In a crystal of molecules, the gap in r²SCAN+rVV10 was typically 35 to 45% narrower than by G₀W₀ in our tests."], "structure": {"cell": {"a": 5.956, "b": 12.657, "c": 9.328, "beta": 107.76}, "sites": [["N", "4e", 0.3891, 0.1382, 0.6386], ["H", "4e", 0.0304, 0.1815, 0.8618], ["H", "4e", 0.0359, 0.5971, 0.7663], ["H", "4e", 0.1055, 0.1296, 0.2444], ["H", "4e", 0.2437, 0.16, 0.5508], ["H", "4e", 0.3391, 0.0945, 0.2117], ["H", "4e", 0.3339, 0.6452, 0.538], ["H", "4e", 0.3519, 0.5629, 0.4179], ["H", "4e", 0.3545, 0.0679, 0.6838], ["H", "4e", 0.4342, 0.1955, 0.7206], ["H", "4e", 0.5295, 0.1252, 0.5982], ["Mg", "2a", 0, 0, 0], ["S", "4e", 0.2416, 0.6419, 0.0992], ["O", "4e", 0.047, 0.1066, 0.8409], ["O", "4e", 0.0138, 0.6815, 0.1134], ["O", "4e", 0.1701, 0.1067, 0.165], ["O", "4e", 0.2021, 0.5837, 0.9566], ["O", "4e", 0.3135, 0.5699, 0.5119], ["O", "4e", 0.3534, 0.5701, 0.2274], ["O", "4e", 0.4046, 0.7314, 0.1049]], "relaxed_in": "r²SCAN+rVV10", "starting_structure": "a measured one from the Crystallography Open Database"}, "values": {"refractive_index_at_long_wavelengths": 1.49, "electronic_permittivity": 2.22, "refractive_index_at_589_nm": 1.5, "refractive_index_at_589_nm_by_polarisation": {"along a": 1.49, "along b": 1.5, "perpendicular to the ab plane": 1.5}, "birefringence_at_long_wavelengths": 0.011, "birefringence_at_589_nm": 0.011, "abbe_number": 87, "onset_of_direct_absorption_at_1_per_μm_eV": 8.13, "onset_above_band_gap_eV": 0.85, "onset_of_direct_absorption_at_10_per_μm_eV": 9.26, "direct_absorption_at_589_nm_per_μm": 0, "efficiency_of_an_ideal_solar_cell_0.5_μm_thick_by_direct_absorption_percent": 0.0}, "measured": ["Measured: refractive index 1.4716 (boussingaultite, at 589 nm, least principal value).", "Measured: refractive index 1.473 (boussingaultite, at 589 nm, middle principal value).", "Measured: refractive index 1.4716 (at 589 nm, least principal value, 298 K).", "Measured: refractive index 1.479 (boussingaulite, at 589 nm, greatest principal value).", "Measured: size of the birefringence 0.01 (boussingaultite, single crystal, at 589 nm).", "Measured: size of the birefringence 0.007 (boussingaultite, at 589 nm)."], "ground_state": {"method": "r²SCAN+rVV10", "program": "dft", "energy_above_hull_meV_per_atom": 0, "magnetic_order": "none"}, "notes_on_the_results": {"notes": ["Every transition is moved up by 1.34 eV, which makes the least direct gap 7.29 eV, as in HSE06. That is also its band gap, to within 0.02 eV.", "The transition across r²SCAN+rVV10's least direct gap, at Γ, is weak: its Kane energy 2|p|²/m is 0.02 eV, as a mean over polarisations. That is summed over the 4 transitions within about 0.03 eV of the lowest. The first transition at that point whose mean Kane energy is 1 eV or more lies 1.31 eV higher.", "Direct absorption that is under 1 per μm, but can still matter in a thick piece, begins at the least direct gap of 7.29 eV.", "Some polarisation reaches 1 per μm at 8.01 eV, and at 8.45 eV all of them do, a spread of 0.44 eV. The first polarisation lies at 28° from a and the last at 16° from c, 85° apart.", "Up to 14 eV, the mean ε₂, smoothed by 0.1 eV, has a peak of 2.3 at 11.0 eV.", "The remaining notes are on the crystal's structure and ground state.", "Its volume ends 5% smaller than in the measured structure from which it began. The calculation leaves out thermal and zero-point expansion."]}, "run_times": {"this_property": ["HSE06 single point with band energies (78 atoms, 12 k-points, bands at 6 k-points): 44 s on 32 vCPUs (Intel Xeon).", "r²SCAN+rVV10 single point with independent-particle optics (78 atoms, 36 k-points, 18-point k-mesh for the optics, 319 bands, k·p interpolation between the k-points): 2.1 min on 16 vCPUs (Intel Xeon).", "r²SCAN+rVV10 single point with independent-particle optics (78 atoms, 36 k-points, 1 k-point for the optics, 128 empty bands): 56 s on 16 vCPUs (Intel Xeon).", "Together these used 72 vCPU-minutes."]}}